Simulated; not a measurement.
{"formula": "CuI", "space_group": "F-43m", "property": "the elastic constants, and the bulk, shear and Young's moduli", "method": {"name": "small strains, starting from the crystal as relaxed in AM05", "program": "VASP 6.6.1", "run_in": "AM05", "as_run": ["VASP strained the relaxed crystal, in AM05."], "in_general": "The cell is strained slightly along each independent direction, its atoms are relaxed, and the elastic constants are read from the stresses, in the ground state's own method and magnetic order. The moduli are Hill's means for a dense polycrystal at 0 K. They say how a perfect crystal gives at first, and nothing of when it yields or breaks. Our DFT code, VASP or ABINIT gives the forces and stresses, and our own scripts fit the constants to them. Outside our DFT code they also relax the atoms, and they correct VASP's stress for its cutoff."}, "notes": ["VASP strained the relaxed crystal, in AM05."], "structure": {"cell": {"a": 5.971}, "sites": [["Cu", "4a", 0, 0, 0], ["I", "4c", 0.25, 0.25, 0.25]], "relaxed_in": "AM05", "starting_structure": "a measured one from the Crystallography Open Database"}, "values": {"bulk_modulus_in_GPa": 45, "shear_modulus_in_GPa": 17, "Young's_modulus_in_GPa": 46}, "notes_on_the_results": {"notes": ["Elastic constants in GPa (atoms relaxed under strains of about 1%): C₁₁ = 58.6, C₁₂ = 38.4, C₄₄ = 25.2.", "A polycrystal, by Hill's mean: bulk modulus 45.1 GPa, shear modulus 17.5 GPa, Young's modulus 46.4 GPa, Poisson's ratio 0.33."]}, "run_times": {"this_calculation": ["The learned potential PET-OMat, finite-difference Hessian to precondition DFT's relaxation, 2 runs (2 atoms): 9 s each on 4 vCPUs (AMD EPYC).", "VASP, AM05 relaxation in a fixed cell for the elastic constants, 2 runs (2 atoms, 7×7×7 k-mesh): 18 s (2 steps) and 28 s (3 steps) on 16 vCPUs.", "Together these used 13 vCPU-minutes."]}}